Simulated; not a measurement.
{"formula": "Tl3YbS3", "space_group": "P2_1/m", "property": "orbital make-up of the electronic states", "method": {"name": "r²SCAN+rVV10, with Löwdin's projections of the states", "program": "our DFT code", "known_error": "In our tests on 61 crystals, our DFT code and VASP agreed within 0.05 eV on a centre and 1 point on a share nine times in ten, but another choice of orbitals often changes a share by 10 to 60% of itself, and typically moves a centre by 0.1 eV, or by 0.3 for an early metal's d and 0.7 for a metal's p."}, "notes": ["Our DFT code projects the states on free atoms' orbitals, made orthogonal by Löwdin's method, and our own script averages over energy, so counts and shares are approximate.", "A shell's centre is the mean energy of the middle 80% of its filled states, over all its element's atoms, and its marks are the means around their 10% and 90% points. Its count includes its share of the bonds, so a formally empty shell has one too.", "Energies are from the valence-band top, and states are counted down to −12 eV, or −17 for Tl 6s, Tl 6p, Yb 5d and S 3p. A shell may have gaps between its marks, so its centre is a mean and needn't be a level. Weight in a distant band can pull a mark far out, and the centre too.", "The shares of the highest filled and the lowest empty state are means over any states that are degenerate with them. Those within 0.3 eV can differ, since a flatter band nearby can outweigh that state.", "The rest of the states lies in shells that aren't named, such as most elements' outer s, or in no orbital, as between the atoms. Most metals' empty p shells aren't projected on, so their neighbours' counts and shares take in part of that weight.", "The d shell of Yb is wide enough to take in part of the neighbours' states, so its weight in the filled states can be too high.", "These states are calculated without spin–orbit coupling, which would split Tl 6p and Yb 4f.", "The remaining notes are on the crystal's structure and ground state.", "r²SCAN binds trivalent Yb too weakly, by about 0.6 eV for each Yb atom beyond its usual error, and divalent YbCl₂ by 0.4, in our tests against measurement. It also puts Yb's filled 4f levels too high, which narrows the gap of a compound of divalent Yb or closes it.", "Beside the open 4f shell of trivalent Ce, Eu or Yb, the gap in r²SCAN+rVV10 usually opens at the 4f levels, and was 4 to 8 times too narrow in our tests on five oxides.", "r²SCAN+rVV10 can choose the wrong magnetic order, or give one to a crystal that really has none."], "caution": "The crystal's structure or ground state is in some doubt; see the notes after the results.", "values": {"filled_shells": {"Tl 6s": {"electrons_per_atom": 1.7, "centre_eV": -4.15, "lower_mark_eV": -6.0, "upper_mark_eV": -0.7}, "Tl 6p": {"electrons_per_atom": 1.0, "centre_eV": null, "lower_mark_eV": null, "upper_mark_eV": -0.8}, "Yb 5d": {"electrons_per_atom": 2.0, "centre_eV": null, "lower_mark_eV": null, "upper_mark_eV": -1.0}, "Yb 4f": {"electrons_per_atom": 13.3, "centre_eV": -1.59, "lower_mark_eV": -2.3, "upper_mark_eV": -0.8}, "S 3p": {"electrons_per_atom": 4.6, "centre_eV": -1.92, "lower_mark_eV": -4.4, "upper_mark_eV": -0.6}}, "shares_within_0.3_eV_of_the_valence_band_top_percent": {"S 3p": 54, "Yb 4f": 22, "Tl 6s": 15, "Tl 6p": 6, "Yb 5d": 2, "the rest": 2}, "shares_within_0.3_eV_of_the_conduction_band_bottom_percent": {"Yb 4f": 73, "S 3p": 21, "Tl 6s": 3, "Tl 6p": 2, "the rest": 1}, "shares_of_the_highest_filled_state_percent": {"S 3p": 53, "Yb 4f": 30, "Tl 6s": 12, "Tl 6p": 3, "Yb 5d": 1, "the rest": 2}, "shares_of_the_lowest_empty_state_percent": {"Yb 4f": 89, "S 3p": 8, "Tl 6p": 2}}, "structure": {"cell": {"a": 8.409, "b": 3.998, "c": 11.589, "beta": 95.8}, "sites": [["Tl", "2e", 0.1097, 0.25, 0.3554], ["Tl", "2e", 0.1661, 0.25, 0.8591], ["Tl", "2e", 0.6618, 0.25, 0.8809], ["Yb", "2e", 0.6123, 0.25, 0.3831], ["S", "2e", 0.171, 0.25, 0.6063], ["S", "2e", 0.5867, 0.25, 0.1493], ["S", "2e", 0.6052, 0.25, 0.6161]], "relaxed_in": "r²SCAN+rVV10", "starting_structure": "a guess, made by putting other elements into another crystal's structure, and relaxing or resizing it with learned potentials"}, "ground_state": {"method": "r²SCAN+rVV10", "program": "our DFT code", "energy_above_hull_meV_per_atom": 1, "magnetic_order": "antiferromagnetic"}, "notes_on_the_results": {"notes": ["Part of Tl 6p lies far down, among the s bands, which pull its lower mark down to −11.9 eV, and can pull its centre too, which comes out at −3.56 eV, so neither is given as a value.", "Part of Yb 5d lies far down, among the s bands, which pull its lower mark down to −12.1 eV, and can pull its centre too, which comes out at −4.83 eV, so neither is given as a value.", "The remaining notes are on the crystal's structure and ground state.", "The ground state's band edges weren't searched for again with spin–orbit coupling, so its gap with that may be too wide."]}, "run_times": {"this_property": ["Our DFT code, r²SCAN+rVV10 single point with density of states (28 atoms, 75 k-points, 245-point k-mesh for the density of states, spin-polarised): 4.3 min on 16 vCPUs (AMD EPYC)."]}}